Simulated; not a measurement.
{"formula": "Ni2ZrSn", "space_group": "Fm-3m", "property": "relaxed structure and ground state", "method": {"name": "optB88-vdW", "program": "VASP 6.6.1", "in_general": "The crystal is relaxed with density functional theory in VASP, a plane-wave PAW code, using optB88-vdW, a nonlocal van der Waals functional, with spin. DFT starts from a learned potential's guess (PET-MAD or PET-OMat) where that lies near the starting structure, and from the starting structure too where the guess goes far. A few collinear magnetic orders are tried wherever a moment survives, and the relaxation keeps the starting symmetry unless such an order lowers it. All this is at 0 K, for perfectly ordered crystals, without zero-point energy, spin–orbit coupling or a Hubbard U. VASP gives the energies, forces and stresses, and our own optimiser moves the atoms and the cell, with the stress corrected for the finite cutoff."}, "structure": {"cell": {"a": 6.307}, "sites": [["Ni", "8c", 0.25, 0.25, 0.25], ["Zr", "4a", 0, 0, 0], ["Sn", "4b", 0.5, 0.5, 0.5]], "relaxed_in": "optB88-vdW", "starting_structure": "a measured one from the Crystallography Open Database", "before_relaxation": {"space_group": "Fm-3m", "cell": {"a": 6.276}, "sites": [["Ni", "8c", 0.25, 0.25, 0.25], ["Zr", "4a", 0, 0, 0], ["Sn", "4b", 0.5, 0.5, 0.5]]}}, "values": {"volume_Å3_per_atom": 15.68, "density_g_per_cm3": 8.67, "formation_energy_eV_per_atom": -0.508, "band_gap_eV": 0.0, "magnetic_order": "none"}, "measured": ["Measured at an unlisted temperature: a = 6.276 Å (Journal of Magnetism and Magnetic Materials 30, 374, 1983; COD 1539558). The relaxed volume is 1.5% larger."], "notes_on_the_results": {"notes": ["Relaxed Ni₂ZrSn: space group Fm-3m, 4 atoms in the primitive cell, 15.68 Å³ per atom, 8.67 g/cm³", "Neighbours: Ni has 4 Sn at 2.73 Å, 4 Zr at 2.73 Å and 6 Ni at 3.15 Å. Zr has 8 Ni at 2.73 Å and 6 Sn at 3.15 Å. Sn has 8 Ni at 2.73 Å and 6 Zr at 3.15 Å.", "Formation energy: −0.508 eV per atom, from ferromagnetic fcc Ni (space group Fm-3m), hcp Zr (space group P6_3/mmc) and grey Sn (space group Fd-3m).", "Magnetism: no moments. No lower state came from starting with parallel spins.", "Band gap (optB88-vdW): none, so it is a metal. The density of states at the Fermi level, averaged over about 0.1 eV, is 0.55 per eV per atom."]}, "run_times": {"this_calculation": ["VASP, optB88-vdW single point, 4 runs (4 atoms, light settings): from 24 s (7×7×7 k-mesh) to 48 s (4×4×4 k-mesh, spin-polarised) on 16 vCPUs, summing to 2.7 min.", "The learned potential PET-OMat, finite-difference Hessian to precondition DFT's relaxation, 2 runs (4 atoms): 9 to 12 s each on 4 vCPUs (Intel Xeon).", "VASP, optB88-vdW relaxation, 2 runs (4 atoms): 70 s (7×7×7 k-mesh, 3 steps) and 3.0 min (12×12×12 k-mesh, 4 steps) on 16 vCPUs (Intel Xeon).", "VASP, optB88-vdW single point with band energies (4 atoms, 9×9×9 k-mesh, bands at 72 k-points): 68 s on 16 vCPUs (AMD EPYC).", "Together these used 2.2 vCPU-hours."]}}